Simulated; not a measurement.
{"reaction": "Mg(OiPr)2 → Mg(OH)(OiPr) + propene", "what": "Loss of an alkene from OiPr in diisopropoxomagnesium, in the gas", "ligands": {"OiPr": "isopropoxo", "OH": "hydroxo"}, "about": "Each species is calculated as one uncharged molecule in vacuum, in its lowest form found, whatever its form in a real solid, liquid or vapour. Molecules are chosen to fill series, and some have never been made.", "series": ["Loss of an alkene from OiPr in M(OiPr)2, in the gas", "Loss of an alkene from X in MgX2, in the gas"], "method": {"program": "The DFT code, in Gaussian basis sets, with all electrons and scalar relativity (X2C).", "structures": "Shapes, conformers and spins were searched with the learned potential OrbMol-v2. The lowest few of each spin were then relaxed in PBE0-D3(BJ), which also gave the harmonic vibrations. That used x2c-TZVPPall on C and H, and the energies' basis on other atoms.", "energies": "Single points on those structures, each with a search for lower electronic states, in x2c-TZVPPall (quadruple zeta from K on) with added diffuse functions, and with no counterpoise correction. Open shells are unrestricted, and so is a singlet where that lowers it. Each species has the spin that is lowest in ωB97M-V, which is the main method. ωB97M(2) is a double hybrid.", "CCSD(T)": "On restricted Hartree–Fock orbitals, in x2c-TZVPPall, plus MP2's change on going to x2c-QZVPPall with added diffuse functions. Hf to Hg instead have cc-pwCVTZ-PP and cc-pwCVQZ-PP, with core potentials. The valence is correlated, with any shells just under it, and the rest is frozen. It isn't extrapolated to a complete basis.", "thermal_terms": "An ideal gas at 1 bar, of rigid rotors with PBE0-D3(BJ)'s unscaled harmonic vibrations. The entropy of modes under about 100 cm⁻¹ is damped by Grimme's formula. Only one conformer counts, so entropies and free energies of floppy molecules are rough. All the methods share these terms, and the spin–orbit shift.", "charges_and_bond_orders": "Intrinsic charges and spin populations come from the DFT code's own form of intrinsic atomic orbitals, and bond orders are Wiberg–Mayer indices in similar orbitals.", "spin_orbit_coupling": "Only degenerate radicals' first-order lowering is counted, from their PBE0 orbitals, or for a free atom from the DFT code's built-in PBE atom."}, "check_against_measurements": "This kind of step is unchecked, as the check had no such case. On 16 measured enthalpies of reductive elimination (of H2, CH4, SiH4 or a halogen, mostly from groups 13 and 14), ωB97M-V is off by a mean of 11 kJ/mol (3.7%), and passes the marks that were set beforehand.", "check_of_the_search": "Of 139 random reactions that were searched again, with 2.5 times the effort and other random starts, 0 of 263 species and 2 of 32 saddles came out over 4 kJ/mol lower. The largest fall in a barrier was 41 kJ/mol (13%). The reaction enthalpies moved by a mean of 0.1 kJ/mol (0.04%). That leaves out 1 whose repeat hadn't ended.", "products_less_reactants": {"enthalpy_at_298_K_kJ_per_mol": {"ωB97M-V": 56.8, "PBE0-D3(BJ)": 67.3, "r²SCAN-D4": 62.6, "ωB97M(2)": 58.9, "CCSD(T)": 55.8}, "agreement": "The 5 values agree on its sign. They span 11 kJ/mol, or 20% of ωB97M-V's.", "its_parts_kJ_per_mol": {"ωB97M-V electronic energy": 68.6, "spin–orbit shift": 0.0, "PBE0-D3(BJ) zero-point energy": -15.6, "heating to 298 K": 3.8}, "PBE0-D3(BJ)_entropy_at_298_K_J_per_mol_K": 183, "ωB97M-V_Gibbs_energy_at_1_bar_kJ_per_mol": {"298 K": 2, "500 K": -37, "700 K": -77}, "D3(BJ)_dispersion's_part_of_PBE0's_value_kJ_per_mol": 7.6}, "barrier": {"path": "One step, in the reactant's spin, in which a hydrogen moves from the alkyl group's second carbon to the ligand's donor atom, whose bond to that group breaks. No other mechanism was searched, and one may be faster.", "search": "It's the lowest found in 40 tries with the learned potential OrbMol-v2, refined in PBE0-D3(BJ). Only the potential's own saddle, which lies close by, was followed downhill to both sides.", "check_against_measurements": "This kind of step is unchecked, as the check had no such case. A check on 9 measured activation energies (of β-hydride elimination from alkyls of B, Al and Ga, and of the decay of SiH4, Si2H6 and GeH4) missed its marks, as only 5 gave a saddle in PBE0. With ωB97M-V added for such saddles, 9 of the same cases give one, and ωB97M-V is off by a mean of 10 kJ/mol (6.3%), and most on Si2H6, whose saddle lies under its products. Its changes between like molecules are 83% off, and too few are clear for a verdict.", "from_the_separate_reactants_to_the_saddle_without_tunnelling": {"enthalpy_at_298_K_kJ_per_mol": {"ωB97M-V": 259.0, "PBE0-D3(BJ)": 252.8, "r²SCAN-D4": 248.9, "ωB97M(2)": 261.7, "CCSD(T)": 263.6}, "agreement": "The 5 values agree on its sign. They span 15 kJ/mol, or 6% of ωB97M-V's.", "its_parts_kJ_per_mol": {"ωB97M-V electronic energy": 278.7, "spin–orbit shift": 0.0, "PBE0-D3(BJ) zero-point energy": -19.3, "heating to 298 K": -0.4}, "PBE0-D3(BJ)_entropy_at_298_K_J_per_mol_K": 0, "ωB97M-V_Gibbs_energy_at_1_bar_kJ_per_mol": {"298 K": 259, "500 K": 259, "700 K": 258}, "D3(BJ)_dispersion's_part_of_PBE0's_value_kJ_per_mol": -4.4}, "saddle_in_PBE0-D3(BJ)": {"imaginary_wavenumber_cm⁻¹": 1220, "breaking": [{"bond": "C–H", "length_Å": 1.636, "order": 0.34}, {"bond": "O–C", "length_Å": 1.576, "order": 0.74}], "forming": [{"bond": "O–H", "length_Å": 1.101, "order": 0.51}], "moving_hydrogen's_intrinsic_charge_e": 0.32, "centre's_intrinsic_charge_e": 1.69, "atoms_Å": "Mg 0.000 0.000 0.000; C -3.454 1.827 -0.130; C -2.971 0.560 -0.818; C -3.801 -0.643 -0.404; O -1.631 0.342 -0.550; H -2.848 2.681 -0.439; H -4.498 2.039 -0.372; H -3.368 1.718 0.955; H -3.097 0.699 -1.904; H -4.856 -0.506 -0.651; H -3.445 -1.543 -0.909; H -3.720 -0.799 0.676; C 2.917 -2.066 0.089; C 1.980 -1.584 1.103; C 0.606 -2.224 1.136; O 1.783 -0.110 0.581; H 3.943 -2.205 0.414; H 2.500 -0.503 -0.157; H 2.559 -2.871 -0.548; H 2.375 -1.436 2.108; H 0.648 -3.213 1.593; H -0.137 -1.663 1.724; H 0.229 -2.393 0.114"}}, "rates": {"method": "Transition-state theory for this one path, with no tunnelling or recrossing. It's capped where the step or its reverse would outrun the collisions of hard spheres 5 Å across. It's the forward rate alone, in the high-pressure limit, so a small molecule at a reactor's pressure can be far slower, and a surface far faster. The rates aren't checked against measurements, and an error of 10 kJ/mol changes one 8-fold at 300 °C. The methods share their entropies, whose error can be tenfold too, and isn't in the spread.", "200 °C": {"log10_of_the_rate_per_s": {"ωB97M-V": -15.6, "PBE0-D3(BJ)": -14.9, "r²SCAN-D4": -14.4, "ωB97M(2)": -15.8, "CCSD(T)": -16.1}, "spread_across_methods_in_powers_of_ten": 1.6, "in_ωB97M-V": {"set_by": "the saddle", "ΔH_kJ_per_mol": 260, "log10_of_the_prefactor_of_exp(−ΔH/RT)_per_s": 13.1}}, "300 °C": {"log10_of_the_rate_per_s": {"ωB97M-V": -10.5, "PBE0-D3(BJ)": -9.9, "r²SCAN-D4": -9.5, "ωB97M(2)": -10.7, "CCSD(T)": -10.9}, "spread_across_methods_in_powers_of_ten": 1.3, "in_ωB97M-V": {"set_by": "the saddle", "ΔH_kJ_per_mol": 260, "log10_of_the_prefactor_of_exp(−ΔH/RT)_per_s": 13.2}}, "400 °C": {"log10_of_the_rate_per_s": {"ωB97M-V": -6.9, "PBE0-D3(BJ)": -6.4, "r²SCAN-D4": -6.1, "ωB97M(2)": -7.1, "CCSD(T)": -7.2}, "spread_across_methods_in_powers_of_ten": 1.1, "in_ωB97M-V": {"set_by": "the saddle", "ΔH_kJ_per_mol": 260, "log10_of_the_prefactor_of_exp(−ΔH/RT)_per_s": 13.3}}}, "species": [{"species": "Mg(OiPr)2", "name": "diisopropoxomagnesium", "formula": "C6H14MgO2", "spin": "singlet", "starts_relaxed": {"by the learned potential": 32, "by DFT, until clearly higher": 2}, "in_PBE0-D3(BJ)": {"bonds_to_the_centre": [{"ligand": "OiPr", "count": 2, "distances_Å": {"Mg–O": 1.76}, "bond_order": 0.31, "relaxed_force_constant_N_per_m": 341, "ligand's_intrinsic_charge_e": -0.88}], "angles_degrees": {"O–Mg–O": [179]}, "centre's_charge_e": {"intrinsic": 1.75, "Bader": 1.77}, "dipole_moment_D": 0.0, "highest_filled_level_eV": -7.07, "orbital_gap_eV": 6.02, "zero_point_energy_kJ_per_mol": 512.7, "entropy_at_298_K_J_per_mol_K": 476, "strongest_harmonic_infrared_bands_[cm⁻¹,km/mol]": [[143, 134], [1274, 848], [2951, 130], [3114, 149], [3123, 135]], "atoms_Å": "Mg 0.000 0.000 0.000; C -2.841 2.640 -0.262; C -2.645 1.335 -1.018; C -3.796 0.375 -0.763; O -1.439 0.751 -0.680; H -2.009 3.319 -0.456; H -3.768 3.137 -0.556; H -2.881 2.446 0.814; H -2.637 1.571 -2.095; H -4.752 0.806 -1.072; H -3.643 -0.554 -1.315; H -3.855 0.137 0.302; C 3.706 -1.176 0.024; C 2.595 -1.419 1.034; C 2.303 -2.903 1.182; O 1.451 -0.730 0.676; H 3.906 -0.107 -0.070; H 3.409 -1.557 -0.957; H 4.632 -1.675 0.320; H 2.944 -1.047 2.011; H 3.187 -3.454 1.513; H 1.506 -3.062 1.911; H 1.979 -3.318 0.223"}}, {"species": "Mg(OH)(OiPr)", "name": "hydroxo(isopropoxo)magnesium", "formula": "C3H8MgO2", "spin": "singlet", "starts_relaxed": {"by the learned potential": 32, "by DFT, until clearly higher": 1}, "in_PBE0-D3(BJ)": {"bonds_to_the_centre": [{"ligand": "OH", "count": 1, "distances_Å": {"Mg–O": 1.774}, "bond_order": 0.33, "relaxed_force_constant_N_per_m": 205, "ligand's_intrinsic_charge_e": -0.87}, {"ligand": "OiPr", "count": 1, "distances_Å": {"Mg–O": 1.76}, "bond_order": 0.31, "relaxed_force_constant_N_per_m": 340, "ligand's_intrinsic_charge_e": -0.88}], "angles_degrees": {"O–Mg–O": [178]}, "centre's_charge_e": {"intrinsic": 1.75, "Bader": 1.76}, "dipole_moment_D": 0.77, "highest_filled_level_eV": -7.12, "orbital_gap_eV": 6.0, "zero_point_energy_kJ_per_mol": 287.7, "entropy_at_298_K_J_per_mol_K": 394, "strongest_harmonic_infrared_bands_[cm⁻¹,km/mol]": [[151, 96], [208, 125], [1273, 367], [3114, 73], [4068, 81]], "atoms_Å": "Mg 0.000 0.000 0.000; O 0.427 0.599 -1.614; H 1.099 0.822 -2.244; C -1.941 -2.218 2.537; C -1.041 -1.016 2.775; C -1.805 0.119 3.439; O -0.470 -0.591 1.590; H -1.379 -3.025 2.064; H -2.768 -1.941 1.876; H -2.361 -2.594 3.473; H -0.240 -1.328 3.464; H -2.221 -0.188 4.401; H -1.146 0.973 3.606; H -2.629 0.441 2.796"}}, {"species": "propene", "name": "propene", "formula": "C3H6", "smiles": "C=CC", "spin": "singlet"}], "run_times": ["search over shapes, conformers and spins, with the learned potential OrbMol-v2, 3 runs (9 to 23 atoms): 18 to 78 s each on 4 vCPUs (AMD EPYC).", "PBE0-D3(BJ) relaxations and vibrations, in the DFT code (23 atoms): 197 s on 8 vCPUs (AMD EPYC).", "single points in four functionals, with PBE0's charges and bond orders, in the DFT code, 2 runs (23 atoms): 114 to 146 s each on 8 vCPUs (AMD EPYC).", "PBE0-D3(BJ) relaxations and vibrations, in the DFT code, 2 runs (9 to 14 atoms): 12 to 99 s each on 4 vCPUs (AMD EPYC).", "single points in four functionals, with PBE0's charges and bond orders, in the DFT code, 2 runs (9 to 14 atoms): 27 to 79 s each on 4 vCPUs (AMD EPYC).", "CCSD(T) in a triple-zeta basis, and MP2 in a quadruple-zeta one, in the DFT code, 2 runs (23 atoms): 570 to 574 s each on 32 vCPUs (AMD EPYC, Intel Xeon).", "CCSD(T) in a triple-zeta basis, and MP2 in a quadruple-zeta one, in the DFT code (14 atoms): 63 s on 16 vCPUs (AMD EPYC).", "CCSD(T) in a triple-zeta basis, and MP2 in a quadruple-zeta one, in the DFT code (9 atoms): 7 s on 8 vCPUs (AMD EPYC).", "search for the saddle point, with the learned potential OrbMol-v2 (23 atoms): 550 s on 4 vCPUs (AMD EPYC).", "PBE0-D3(BJ) saddle search and vibrations, in the DFT code (23 atoms): 128 s on 8 vCPUs (AMD EPYC)."]}